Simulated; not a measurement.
{"formula": "C10H10BrO5P", "space_group": "P-1", "property": "refractive index and optical absorption", "method": {"name": "r²SCAN+rVV10 by independent particles, moved to HSE06's gap, without excitons, local fields, phonons or spin–orbit coupling", "program": "dft", "known_error": "In our tests on three crystals of molecules or rare-gas atoms the refractive index was 6 to 9% too high, partly because their relaxed cells are denser than the measured ones."}, "notes": ["Local fields, which are strong in a molecule or a molecular ion, would lower the index most along its bonds, and can halve the birefringence, though they hardly changed a carbonate's.", "The onsets rest on HSE06's gap, which is too narrow in such crystals, and leave out excitons, which lower a real edge and so take back much of that error, or reverse it. In our two tests, that gap lay 0.3 and 0.4 eV above the measured edge of absorption.", "Coordinates of k are in the reciprocal axes of the conventional cell.", "The remaining notes are on the crystal's structure and ground state.", "In a crystal of molecules, the gap in r²SCAN+rVV10 was typically 35 to 45% narrower than by G₀W₀ in our tests."], "structure": {"cell": {"a": 7.07, "b": 7.77, "c": 10.569, "alpha": 68.85, "beta": 83.3, "gamma": 84.66}, "sites": [["C", "2i", 0.0175, 0.109, 0.1736], ["C", "2i", 0.076, 0.7078, 0.4533], ["C", "2i", 0.0886, 0.752, 0.5699], ["C", "2i", 0.0839, 0.2639, 0.3388], ["C", "2i", 0.1345, 0.2107, 0.2302], ["C", "2i", 0.2323, 0.7063, 0.3617], ["C", "2i", 0.2674, 0.7981, 0.59], ["C", "2i", 0.3288, 0.2494, 0.1617], ["C", "2i", 0.4072, 0.7491, 0.3868], ["C", "2i", 0.4255, 0.7959, 0.4998], ["H", "2i", 0.0607, 0.3269, 0.5653], ["H", "2i", 0.0831, 0.9777, 0.7484], ["H", "2i", 0.111, 0.4326, 0.9087], ["H", "2i", 0.1108, 0.0199, 0.1305], ["H", "2i", 0.1936, 0.3318, 0.364], ["H", "2i", 0.2186, 0.6729, 0.2722], ["H", "2i", 0.2874, 0.8297, 0.6787], ["H", "2i", 0.3892, 0.8436, 0.9709], ["H", "2i", 0.4372, 0.1715, 0.4818], ["H", "2i", 0.451, 0.6125, 0.8557], ["P", "2i", 0.1167, 0.7381, 0.9627], ["O", "2i", 0.0252, 0.3359, 0.9077], ["O", "2i", 0.226, 0.5875, 0.9211], ["O", "2i", 0.2485, 0.8557, 1.0023], ["O", "2i", 0.3998, 0.1729, 0.082], ["O", "2i", 0.4183, 0.3687, 0.1929], ["Br", "2i", 0.3759, 0.2576, 0.7343]], "relaxed_in": "r²SCAN+rVV10", "starting_structure": "a measured one from the Crystallography Open Database"}, "values": {"refractive_index_at_long_wavelengths": 1.83, "electronic_permittivity": 3.42, "refractive_index_at_589_nm": 1.92, "refractive_index_at_589_nm_by_polarisation": {"at 42° from b": 1.56, "at 40° from a": 1.83, "at 44° from c": 2.35}, "birefringence_at_long_wavelengths": 0.612, "birefringence_at_589_nm": 0.79, "abbe_number": 11, "onset_of_direct_absorption_at_1_per_μm_eV": 3.39, "onset_above_band_gap_eV": 0.05, "onset_of_direct_absorption_at_10_per_μm_eV": 3.58, "direct_absorption_at_589_nm_per_μm": 0, "efficiency_of_an_ideal_solar_cell_0.5_μm_thick_by_direct_absorption_percent": 1.8}, "ground_state": {"method": "r²SCAN+rVV10", "program": "dft", "energy_above_hull_meV_per_atom": 172, "magnetic_order": "none"}, "notes_on_the_results": {"notes": ["Every transition is moved up by 0.70 eV, which makes the least direct gap 3.36 eV, as in HSE06. The band gap in HSE06 is 3.34 eV, and without phonons nothing is absorbed between the two.", "The transition across r²SCAN+rVV10's least direct gap, at the zone-boundary point k = (0, 0, 0.5), is forbidden or nearly so: its Kane energy 2|p|²/m is under 0.01 eV. The first transition at that point whose mean Kane energy is 1 eV or more lies 0.24 eV higher.", "Some polarisation reaches 1 per μm at 3.36 eV, and at 3.73 eV all of them do, a spread of 0.36 eV. The first polarisation lies at 46° from c and the last at 38° from a, 89° apart.", "Up to 10 eV, the mean ε₂, smoothed by 0.1 eV, has 5 peaks, of which the lowest in energy and the most prominent are 8.8 at 3.8 eV, 1.3 at 5.0 eV, 1.4 at 6.1 eV and 2.3 at 9.3 eV.", "The mean indices, the absorption, its onsets and the efficiency are from n and k averaged over the three principal polarisations, whose permittivities are the eigenvalues of the complex tensor. The electronic permittivity is the mean of those eigenvalues in the static limit, and so needn't be the mean index squared.", "At photon energies where a polarisation has a negative ε₁ and an ε₂ under 0.05, it reflects light and hardly absorbs it, so its k counts as zero in the absorption, the onsets and the efficiency."]}, "run_times": {"this_property": ["HSE06 single point with band energies (54 atoms, 24 k-points, bands at 4 k-points): 38 s on 32 vCPUs (Intel Xeon).", "r²SCAN+rVV10 single point with independent-particle optics (54 atoms, 45 k-points, 222 bands, k·p interpolation between the k-points): 45 s on 16 vCPUs (AMD EPYC).", "r²SCAN+rVV10 single point with independent-particle optics (54 atoms, 45 k-points, 1 k-point for the optics, 76 empty bands): 30 s on 16 vCPUs (AMD EPYC).", "Together these used 40 vCPU-minutes."]}}